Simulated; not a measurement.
{"material": "amorphous Y₀.₉Ba₀.₁O₀.₈₈N₀.₃₈ on 4H-SiC", "family": "amorphous insulators on GaN and silicon carbide", "design": {"channel": "4H-SiC", "host": "Y", "guest": "Ba", "share": 0.1, "nitrogen": 0.3}, "what": "one cell of amorphous Y₀.₉Ba₀.₁O₀.₈₈N₀.₃₈", "formula": "Ba4Y38N16O37", "method": "Quenched from the melt with the learned potential PET-MAD, which also gave the vibrations, and relaxed with its cell in r²SCAN (our DFT code). The gap with vibrations is from one snapshot, so its difference from the gap at rest is noisy. A gap is at Γ. It passes over one filled level for every 20 anions, and up to as many empty ones that are spread over fewer than ten atoms. The optical permittivity is from r²SCAN in VASP.", "check_against_measurements": {"summary": "Barriers for holes were compared with 18 photoemission values from three groups, mostly of simple oxides on GaN. A change of insulator within one group's values was 0.63 eV off, against 1.03 eV for predicting no change, but among the metal oxides alone it was hardly better than predicting no change. Barriers for electrons failed the same check (1.6 eV off, no better than no change), and oxynitrides, the interface's own dipole and the other properties are unchecked.", "properties": {"barrier for holes": {"bar": "missed, with an error in a change of 0.63 eV, where 0.5 was allowed and predicting no change gives 1.03", "least_change_taken_as_resolved": "0.65 eV"}}, "failed": {"barrier for electrons": "an error in a change of 1.63 eV, against a bar of 0.50 and 1.60 for predicting no change"}}, "known_limit": "Against 12 measured cases on GaN and SiC, ten of this method's conduction edges were within about 0.8 eV, as often high as low. MgO's was about 3 eV too low, and that of an oxide of Al and Ti 1.5 eV too high. So a change in the barrier for electrons between insulators was no better than predicting none.", "caveats": ["By our own rule, a cell is partly crystallised if its cations' strongest Bragg peak is over half a perfect crystal's. Glassy ones have 0.15 to 0.4 of it, and some lie between.", "The hybrid's gaps of these glasses can miss those of real films by about 2 eV either way. Silica's is 9.9 eV against a measured 8.9 (Afanas'ev and Stesmans, 2000), and MgO's barriers on GaN are 2.3 eV for holes and 0.1 for electrons, against a measured 1.2 and 2.8 (Supardan and colleagues, 2019)."], "quench_ps": 13.8, "partly_crystallised": false, "density_g_cm3": 4.897, "optical_permittivity_zz": 4.512, "gap_ev": {"r2scan": 2.177, "hse06": 2.89, "dielectric_dependent_pbe0": 3.412, "dielectric_dependent_pbe0_with_vibrations": 3.237}, "cations": {"Ba": {"anions_around": 5.25, "median_bond_angstrom": 2.77}, "Y": {"anions_around": 5.658, "median_bond_angstrom": 2.305}}, "largest_force_left_ev_angstrom": 0.06, "structure_from_learned_potential": {"lattice_angstrom": [[11.78, 0.0, 0.0], [0.0, 11.78, 0.0], [0.0, 0.0, 11.78]], "sites_fractional": [["Y", 0.5136, 0.5468, 0.3261], ["O", 0.7967, 0.6196, 0.762], ["Y", 0.516, 0.3395, 0.536], ["Y", 0.6261, 0.1414, 0.0546], ["O", 0.1313, 0.6961, 0.3935], ["Y", 0.714, 0.5583, 0.5867], ["Y", 0.3668, 0.2219, 0.8787], ["O", 0.6586, 0.4473, 0.4366], ["O", 0.1495, 0.9464, 0.6814], ["Y", 0.6814, 0.0558, 0.4858], ["O", 0.0542, 0.7333, 0.8841], ["O", 0.3921, 0.6733, 0.4115], ["O", 0.8269, 0.2043, 0.8554], ["Y", 0.4654, 0.1321, 0.3051], ["O", 0.9019, 0.4429, 0.5774], ["Y", 0.5118, 0.4202, 0.0718], ["O", 0.8089, 0.8308, 0.8825], ["Ba", 0.3829, 0.0466, 0.6167], ["O", 0.6005, 0.7306, 0.2765], ["N", 0.8214, 0.6497, 0.0818], ["O", 0.3008, 0.7619, 0.2084], ["Y", 0.0119, 0.5645, 0.4814], ["N", 0.5215, 0.0002, 0.1395], ["Y", 0.3324, 0.6447, 0.0578], ["Y", 0.8073, 0.4477, 0.0775], ["Y", 0.9206, 0.7533, 0.7515], ["O", 0.761, 0.269, 0.102], ["Y", 0.1894, 0.8933, 0.855], ["N", 0.1301, 0.4286, 0.3209], ["N", 0.5894, 0.2085, 0.4261], ["Y", 0.2225, 0.3437, 0.4645], ["Y", 0.9113, 0.8931, 0.0231], ["N", 0.8281, 0.1986, 0.3673], ["N", 0.6784, 0.3624, 0.6764], ["Y", 0.7932, 0.3019, 0.5294], ["Y", 0.9011, 0.1655, 0.0243], ["N", 0.3995, 0.5208, 0.1821], ["N", 0.4119, 0.5368, 0.9102], ["Y", 0.7682, 0.6171, 0.2736], ["Y", 0.9019, 0.0506, 0.2866], ["O", 0.2074, 0.0149, 0.2213], ["Y", 0.8926, 0.8273, 0.4808], ["Ba", 0.1726, 0.5552, 0.7846], ["O", 0.1787, 0.4894, 0.5824], ["O", 0.5361, 0.2734, 0.9319], ["Ba", 0.9753, 0.0815, 0.712], ["O", 0.5427, 0.9704, 0.3786], ["O", 0.783, 0.9367, 0.3733], ["Y", 0.7087, 0.6693, 0.9297], ["O", 0.6093, 0.0426, 0.8899], ["N", 0.3137, 0.0438, 0.9036], ["N", 0.8037, 0.0166, 0.1212], ["Y", 0.436, 0.6927, 0.7997], ["N", 0.8357, 0.6555, 0.4464], ["O", 0.9857, 0.4522, 0.0006], ["O", 0.3259, 0.1723, 0.4349], ["O", 0.4384, 0.267, 0.7066], ["Y", 0.1775, 0.0689, 0.3942], ["N", 0.2839, 0.7153, 0.6887], ["Y", 0.9818, 0.3078, 0.3143], ["N", 0.0358, 0.0192, 0.9491], ["O", 0.6438, 0.4818, 0.1935], ["O", 0.079, 0.2124, 0.4542], ["N", 0.3878, 0.4386, 0.4382], ["Y", 0.5447, 0.4361, 0.7991], ["Y", 0.4588, 0.9366, 0.9706], ["N", 0.5275, 0.573, 0.6622], ["Y", 0.1817, 0.8055, 0.5611], ["Y", 0.6603, 0.9067, 0.2289], ["O", 0.0189, 0.717, 0.6002], ["Y", 0.4219, 0.8305, 0.331], ["O", 0.8326, 0.8871, 0.6495], ["Y", 0.1748, 0.1008, 0.0587], ["Y", 0.1354, 0.3844, 0.1083], ["Y", 0.1418, 0.8373, 0.2654], ["O", 0.6729, 0.4833, 0.9413], ["Y", 0.6892, 0.3117, 0.2856], ["N", 0.0363, 0.2167, 0.154], ["O", 0.2837, 0.9133, 0.4398], ["O", 0.3352, 0.7948, 0.9367], ["O", 0.0209, 0.803, 0.1394], ["O", 0.5355, 0.2559, 0.1815], ["O", 0.0293, 0.9386, 0.3927], ["Y", 0.6796, 0.9152, 0.7733], ["O", 0.2456, 0.2759, 0.0081], ["O", 0.789, 0.1447, 0.6228], ["O", 0.5735, 0.7995, 0.8703], ["Y", 0.6629, 0.1873, 0.759], ["Y", 0.2497, 0.5739, 0.3], ["Ba", 0.873, 0.4116, 0.7934], ["O", 0.5908, 0.025, 0.6516], ["Y", 0.3614, 0.5804, 0.5641], ["O", 0.8587, 0.4449, 0.2614], ["O", 0.1691, 0.5743, 0.1094], ["Y", 0.0109, 0.6432, 0.0446]]}, "structure_after_r2scan": {"lattice_angstrom": [[11.831, 0.141, 0.493], [0.141, 11.826, 0.006], [0.493, 0.006, 11.52]], "sites_fractional": [["Y", 0.5177, 0.5479, 0.3149], ["O", 0.78, 0.6226, 0.7795], ["Y", 0.5291, 0.3485, 0.5394], ["Y", 0.6253, 0.1196, 0.0455], ["O", 0.1301, 0.6952, 0.376], ["Y", 0.7111, 0.5575, 0.5971], ["Y", 0.3883, 0.1823, 0.8853], ["O", 0.6812, 0.4398, 0.4406], ["O", 0.1612, 0.9754, 0.6349], ["Y", 0.6966, 0.0612, 0.493], ["O", 0.0399, 0.7634, 0.8902], ["O", 0.3836, 0.6744, 0.3918], ["O", 0.7595, 0.1026, 0.8741], ["Y", 0.4762, 0.1276, 0.3163], ["O", 0.9067, 0.4506, 0.6029], ["Y", 0.5563, 0.4003, 0.0775], ["O", 0.7926, 0.8287, 0.9087], ["Ba", 0.4013, 0.0218, 0.5975], ["O", 0.6146, 0.7255, 0.2698], ["N", 0.8394, 0.6268, 0.0905], ["O", 0.326, 0.8074, 0.1643], ["Y", 0.0097, 0.5663, 0.4905], ["N", 0.5236, 0.9855, 0.1605], ["Y", 0.3434, 0.6404, 0.0393], ["Y", 0.8802, 0.4288, 0.0935], ["Y", 0.9046, 0.7491, 0.7647], ["O", 0.7622, 0.3007, 0.0464], ["Y", 0.1906, 0.8964, 0.8354], ["N", 0.1646, 0.3993, 0.2932], ["N", 0.596, 0.2045, 0.4324], ["Y", 0.2349, 0.3387, 0.4569], ["Y", 0.9185, 0.8989, 0.014], ["N", 0.8473, 0.1871, 0.3644], ["N", 0.677, 0.3692, 0.6826], ["Y", 0.8169, 0.3121, 0.5329], ["Y", 0.8852, 0.1595, 0.0101], ["N", 0.4196, 0.5229, 0.1655], ["N", 0.3556, 0.5475, 0.8674], ["Y", 0.7754, 0.599, 0.2862], ["Y", 0.92, 0.0307, 0.2827], ["O", 0.1179, 0.0558, 0.2422], ["Y", 0.8876, 0.8216, 0.4921], ["Ba", 0.1582, 0.5629, 0.7818], ["O", 0.1818, 0.5029, 0.5579], ["O", 0.5427, 0.2763, 0.9292], ["Ba", 0.9629, 0.0689, 0.704], ["O", 0.5436, 0.9652, 0.401], ["O", 0.7905, 0.9296, 0.3797], ["Y", 0.6975, 0.671, 0.9638], ["O", 0.533, 0.0466, 0.9039], ["N", 0.2873, 0.0265, 0.9249], ["N", 0.8032, 0.0231, 0.1281], ["Y", 0.431, 0.7056, 0.7807], ["N", 0.8361, 0.6505, 0.4571], ["O", 0.035, 0.4868, 0.9775], ["O", 0.3197, 0.1599, 0.4355], ["O", 0.451, 0.2572, 0.711], ["Y", 0.1598, 0.0661, 0.4357], ["N", 0.2888, 0.7466, 0.6709], ["Y", 0.0093, 0.2885, 0.3013], ["N", 0.0242, 0.0338, 0.9336], ["O", 0.6653, 0.4683, 0.2057], ["O", 0.0759, 0.2275, 0.4783], ["N", 0.4018, 0.4356, 0.4355], ["Y", 0.5105, 0.4407, 0.8022], ["Y", 0.4209, 0.9168, 0.0053], ["N", 0.5206, 0.5712, 0.6482], ["Y", 0.1766, 0.808, 0.5407], ["Y", 0.6724, 0.9045, 0.2421], ["O", 0.0181, 0.7179, 0.6071], ["Y", 0.4316, 0.8345, 0.3097], ["O", 0.8277, 0.8864, 0.6682], ["Y", 0.1523, 0.1136, 0.0504], ["Y", 0.1674, 0.3986, 0.0842], ["Y", 0.1534, 0.8472, 0.2601], ["O", 0.623, 0.5091, 0.9321], ["Y", 0.7063, 0.2979, 0.2923], ["N", 0.0162, 0.2674, 0.1031], ["O", 0.2764, 0.9097, 0.3985], ["O", 0.3139, 0.7896, 0.9208], ["O", 0.0151, 0.8299, 0.1517], ["O", 0.5636, 0.2392, 0.1857], ["O", 0.0312, 0.9241, 0.4203], ["Y", 0.6723, 0.9322, 0.8114], ["O", 0.2657, 0.2604, 0.0086], ["O", 0.7916, 0.1571, 0.6246], ["O", 0.5575, 0.7949, 0.8972], ["Y", 0.6402, 0.191, 0.754], ["Y", 0.2548, 0.562, 0.2957], ["Ba", 0.8233, 0.4188, 0.8223], ["O", 0.6014, 0.0237, 0.6642], ["Y", 0.3584, 0.5849, 0.5561], ["O", 0.8878, 0.4322, 0.2801], ["O", 0.1811, 0.5949, 0.1234], ["Y", 0.0241, 0.6616, 0.0551]]}, "run_times": ["r²SCAN and HSE06 on the channel's crystal in our DFT code (8 atoms): 8 s on 16 vCPUs (Intel Xeon).", "melt, quench and vibrations of the glass with PET-MAD, 6 runs (95 atoms): 1,843 to 1,919 s each on 4 vCPUs (AMD EPYC).", "r²SCAN relaxation of the glass in our DFT code, 6 runs (95 atoms): 314 to 1,326 s each on 16 vCPUs (Intel Xeon).", "levels of the glass in our DFT code, once with HSE06 and twice with dielectric-dependent PBE0, 6 runs (95 atoms): 331 to 660 s each on 16 vCPUs (Intel Xeon).", "melt and quench of the insulator on the channel with PET-MAD, 10 runs (269 atoms): 555 to 1,448 s each on 16 vCPUs (AMD EPYC, Intel Xeon).", "r²SCAN relaxation of the stack in our DFT code, 10 runs (365 atoms): 261 to 957 s each on 16 vCPUs (Intel Xeon)."]}